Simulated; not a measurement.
{"formula": "SrNiF6", "space_group": "R-3m", "property": "point defect", "of": {"defect": "Sr vacancy"}, "method": {"name": "r²SCAN supercell at one k-point, searched from several starting structures in PBEsol, corrected for its size, and set against HSE06's band edges", "program": "VASP 6.6.1, with our DFT code for the band edges and the permittivity, and pydefect 0.10.1 for the correction"}, "notes": ["Charges from +2 to −2 were calculated, in a supercell of 72 atoms whose images lie 9.7 Å apart. There, at one mean-value k-point, away from Γ, VASP relaxed 32 defect structures with PBEsol, and then, with r²SCAN, the best at each charge that the defect held. A relaxation stops, often at its first step in the second functional, once it is predicted to gain under 4 meV more in the first or 8 meV in the second, and that gain is counted. One that runs out of steps may have up to 50 meV left. The size correction (after Kumagai and Oba) uses a static permittivity of 7.5 to 10.2 by axis.", "The host's Ni may turn high-spin beside a defect, which wasn't sought, so lower states may have been missed.", "The remaining notes are on the crystal's structure and ground state.", "The gap of a halide in r²SCAN is typically 25 to 35% too narrow, by our tests."], "caution": "Some of these results are doubtful; see the notes after them.", "values": {"stable_charges": null, "transition_levels": null, "formation_energy_with_fermi_level_at_valence_band_top_eV": null, "formation_energy_with_fermi_level_in_mid_gap_eV": null}, "structure": {"cell": {"a": 7.106, "c": 6.625}, "sites": [["Sr", "3a", 0, 0, 0], ["Ni", "3b", 0, 0, 0.5], ["F", "18h", 0.115, 0.885, 0.6614]], "relaxed_in": "r²SCAN", "starting_structure": "a measured one from the Crystallography Open Database"}, "ground_state": {"method": "r²SCAN", "program": "our DFT code", "energy_above_hull_meV_per_atom": 0, "magnetic_order": "none"}, "notes_on_the_results": {"notes": ["The band edges are HSE06's, by our DFT code, 3.9 eV apart. Aligned by the mean electrostatic potential, HSE06's valence-band top lies 1.26 eV below r²SCAN's, and its conduction-band bottom 0.69 eV above r²SCAN's, whose gap is 1.98 eV with the supercell's settings. Unless it is said below, a deep level stays put while those edges move, so its depth changes by that edge's shift.", "The defect's levels aren't settled, since at a charge of +2 and 0 a run didn't finish or didn't settle.", "The study goes on without counting those runs of the defect, so none of the numbers below is settled. As the Fermi level rises through the gap, the defect's charge goes from 0 to −1, then −2. (0/−1) isn't settled: at a charge of 0, a state that holds its hole may be missing. (−1/−2) lies 1.78 eV above the valence-band top and 2.15 eV below the conduction-band bottom: its hole traps itself on and around one Ni (one with 6 F neighbours). That comes from the closed shell's own orbital, counted from the band edge, which avoids the self-interaction that spreads such a carrier. This level moves with that edge, so HSE06's shift is no part of its depth. It isn't known whether the defect can turn positive.", "At a charge of −2, its 12 nearest F (at first 2.65 to 2.69 Å away) move about 0.1 Å outwards. At a charge of −1 the defect has the trapped hole. 46% of its orbital is on one Ni, with 39% in all on two F nearby. The Ni's 6 bonds to F, of 1.76 to 1.80 Å, shorten by between 0.01 and 0.04 Å. Farther out, two Sr at 4.16 Å move most, by 0.19 Å outwards.", "Formation energy, not settled: 4.11 eV with the Fermi level in mid-gap (6.01 eV or less at the valence-band top and 0.17 eV at the conduction-band bottom), under the conditions of growth that favour the defect most, with a chemical potential, counted from the element at 0 K, of −10.83 eV for Sr, in equilibrium with F₂ gas at 1000 K and 1 bar and solid NiF₂ from the Materials Project. Under the conditions that favour it least, it costs 0.39 eV more.", "At a charge of −1 the defect can capture an electron from the conduction-band bottom, which frees 2.15 eV. Its luminescence isn't settled, since its levels aren't, so these numbers are only for information. The atoms then move, by 3.5 amu^½ Å in mass-weighted distance, and give 0.79 eV to phonons, so the emission peaks at 1.37 eV. Of that relaxation, 0.39 eV is the correction for the cell's size, mostly for the ions' polarisation beyond it. The motion and its forces are only those within the cell. By the forces that set off that motion, the phonons' mean energy is 44 meV, and so the Huang–Rhys factor is 18. That makes the band 0.44 eV wide at half its height in the cold, and 0.53 eV at 300 K. The two states' parabolas cross 0.59 eV up, which is the classical barrier to capture without light. Any error in HSE06's gap passes into these energies.", "At a charge of +2 and 0 at least one starting structure didn't settle, or rearranged the whole cell, and is left out. At a charge of 0 or above, the vacancy's holes can bond the anions around it in many ways. So further starting structures brought those anions together, or moved one towards the empty site. The most promising new structures, if any, were also relaxed in r²SCAN, and count where it finds them clearly lower. A still lower one isn't ruled out.", "These further numbers aren't settled. States at a charge of +1 and 0 aren't counted, since this method can't put a further, loosely held hole on the same footing as the trapped first one. If they are counted, then by r²SCAN's own states, at +2, +1, 0, −1 and −2, without the trapped one, the metastable (0/−1) lies 0.31 eV above the valence-band top, and (+1/−2) lies 0.72 eV above the valence-band top. A carrier in a wide orbital is counted from its band edge there, and moves with it from r²SCAN to HSE06. The energy of so spread a hole depends on the cell. At its one k-point, the perfect crystal's highest filled level lies 0.03 eV below the valence-band top.", "The remaining notes are on the crystal's structure and ground state.", "An estimate puts this formula's other structure higher. It rests on a stored DFT result in our DFT code's r²SCAN."], "on_the_method": {"known_error": "This sort of defect wasn't checked systematically, but donors' levels deeper than 0.1 eV were 0.4 eV from measured ones on average, and anion vacancies' 0.6 eV; formation energies were 0.5 eV off for Schottky and Frenkel pairs, nearly all in halides, and a like calculation of neutral oxygen vacancies was 0.8 eV off."}}, "run_times": {"this_property": ["Our DFT code, r²SCAN single point (8 atoms, 100 k-points): 7 s on 4 vCPUs (AMD EPYC).", "Our DFT code, HSE06 single point with band energies (8 atoms, 5×5×5 k-mesh, bands at 3 k-points): 30 s on 16 vCPUs (AMD EPYC).", "Our DFT code, r²SCAN single point with band energies (8 atoms, 176 k-points, bands at 4 k-points): 6 s on 4 vCPUs (AMD EPYC).", "Our DFT code, r²SCAN DFPT Γ-point phonons, permittivity and Born charges with their ground state (8 atoms, 160 k-points, further k-points of its own for the field's response): 22 s on 16 vCPUs (AMD EPYC).", "pydefect, finite-size charge corrections, 34 runs: 2 to 5 s each on 4 vCPUs (AMD EPYC), summing to 99 s.", "Its runs, timed or not, include those on the perfect crystal, and any on an element, but not those behind its hull of competing phases."]}}